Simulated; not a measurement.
{"formula": "Hf2PdAl2", "space_group": "P4/mbm", "property": "plasma frequency and Fermi velocity", "method": {"name": "r²SCAN", "program": "The DFT code and BoltzTraP2 26.3.1", "known_error": "In our tests on 28 metals, its plasma frequencies missed the measured ones by 13% in the median and were mostly too high, most of all in the magnets Fe and FeSn, at 1.7 and 2.6 times the measured."}, "notes": ["BoltzTraP2 interpolated the bands from 1864 irreducible k-points. The sums over the Fermi surface are at 300 K, without spin–orbit coupling. The plasma frequency is Drude's, unscreened. All electrons are taken to have one mean free path λ, which isn't calculated. Correlations that make electrons heavier are left out."], "structure": {"cell": {"a": 6.434, "c": 4.325}, "sites": [["Hf", "4g", 0.1673, 0.6673, 0], ["Pd", "2b", 0, 0, 0.5], ["Al", "4h", 0.3598, 0.8598, 0.5]], "relaxed_in": "r²SCAN", "starting_structure": "a calculated one from the Alexandria database"}, "values": {"plasma_frequency_eV": 2.25, "rms_fermi_velocity_1e5_m_per_s": 3.13, "resistivity_times_mean_free_path_1e-16_ohm_m2": 33.9, "lowest_plasma_frequency_eV": 1.98, "highest_plasma_frequency_eV": 2.72, "resistivity_times_mean_free_path_along_best_axis_1e-16_ohm_m2": 25.3, "resistivity_times_mean_free_path_along_worst_axis_1e-16_ohm_m2": 40.7}, "ground_state": {"method": "r²SCAN", "program": "dft", "energy_above_hull_meV_per_atom": 45, "magnetic_order": "none"}, "notes_on_the_results": {"notes": ["The plasma frequency is 1.98 eV in the ab plane and 2.72 along c, with a root mean square of 2.25. On their own k-mesh, these sums have 0.35 states per eV and atom at the Fermi level.", "The resistivity times λ is 40.7 × 10⁻¹⁶ Ω m² in the ab plane and 25.3 along c, with a harmonic mean of 33.9."]}, "run_times": {"this_property": ["r²SCAN single point with band energies (10 atoms, 250 k-points, bands at 54 k-points): 20 s on 4 vCPUs (AMD EPYC).", "r²SCAN single point with band energies, 9 runs (10 atoms, 250 k-points): from 11 s (bands at 125 k-points) to 29 s (bands at 932 k-points) on 16 vCPUs (AMD EPYC), summing to 2.5 min.", "BoltzTraP2, band interpolation and Boltzmann transport, 5 runs (10 atoms, 6 bands): from 3 s (54 irreducible k-points) to 26 s (1,864 irreducible k-points) on 4 vCPUs (AMD EPYC), summing to 42 s.", "Together these used 44 vCPU-minutes."]}}